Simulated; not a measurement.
{"formula": "Sb2S3", "space_group": "Pnma", "property": "the electronic and static permittivities, Born charges and optical vibrations at Γ", "method": {"name": "the dielectric response, starting from the crystal as relaxed in B3LYP", "program": "our DFT code", "as_run": ["Our DFT code calculated the response to a field and the vibrations at Γ by perturbation theory in B3LYP, for the relaxed crystal. The force constants come from a coarser k-mesh than usual, and are corrected by the change that r²SCAN shows between the two."], "in_general": "Perturbation theory gives the electronic permittivity and, except in most magnets, the Born charges. Where it can't take the ground state's functional, another stands in. Harmonic vibrations give the ions' part. Against measurements, r²SCAN's electronic permittivity was typically 5% off (HSE06's 2%), at worst 31% high or 66% low, and the top frequency 3%. Across 120 crystals, r²SCAN's static permittivity was typically 4% off below 20, and 21% above. Our DFT code gives the electrons' response and force constants. A repeat uses VASP. Our own scripts take slopes where runs give only forces or Berry phases, impose symmetry and sum rules, find the modes, and apply Gonze and Lee's formulas."}, "notes": ["Our DFT code calculated the response to a field and the vibrations at Γ by perturbation theory in B3LYP, for the relaxed crystal. The force constants come from a coarser k-mesh than usual, and are corrected by the change that r²SCAN shows between the two."], "caution": "Some of these results are doubtful; see the notes after them.", "structure": {"cell": {"a": 13.285, "b": 3.888, "c": 11.911}, "sites": [["Sb", "4c", 0.0459, 0.25, 0.173], ["Sb", "4c", 0.374, 0.25, 0.9653], ["S", "4c", 0.0432, 0.25, 0.6163], ["S", "4c", 0.1827, 0.25, 0.3184], ["S", "4c", 0.3765, 0.25, 0.5661]], "relaxed_in": "B3LYP", "starting_structure": "a measured one from the Crystallography Open Database"}, "values": {"electronic_permittivity": null, "static_permittivity": null, "refractive_index": null, "birefringence": null, "lowest_optical_vibration_at_Γ_in_cm⁻¹": null, "highest_vibration_at_Γ_without_the_longitudinal_shift_in_cm⁻¹": null, "highest_vibration_at_Γ_with_the_longitudinal_shift_in_cm⁻¹": null}, "notes_on_the_results": {"notes": ["This tool's values are printed only as calculated, and are too unsure to count as results. The response to a field didn't converge with the k-points of our usual mesh, nor with those of a finer one.", "Electronic permittivity ε∞, with the ions held: 4.18 along a, 9.28 along b and 6.87 along c, with a mean of 6.78. Well below the gap and above the vibrations, the mean gives a refractive index of 2.604, and the birefringence is 1.000.", "Born charges in e, as means over directions: Sb1 +3.12 (principal values +0.78, +4.19 and +4.38), Sb2 +3.79 (principal values +1.56, +3.34 and +6.47), S1 −2.34 (principal values −3.42, −2.64 and −0.96), S2 −2.31 (principal values −3.46, −2.88 and −0.58), S3 −2.26 (principal values −3.98, −2.09 and −0.72).", "The static permittivity is too unsure to count as a result. A polar vibration, at 6i cm⁻¹, is too near zero to tell whether the crystal would distort, since for such a vibration a real frequency under 20 cm⁻¹ can't be told from an imaginary one. From the electrons and the real vibrations alone, the static permittivity would be 5.97 along a, 42.9 along b and 24.1 along c, with a mean of 24.3.", "Optical vibrations at Γ, without the longitudinal shift, run from 9i to 353 cm⁻¹, and number 57. Other imaginary ones lie at 6i cm⁻¹. The lowest one's kinetic energy is 90% Sb, and the highest one's 78% S and 22% Sb. With the field that a long polar wave brings, the highest frequency in any direction is 357 cm⁻¹.", "By site, the lowest vibration's kinetic energy is 80% Sb2."], "on_the_method": {"caveats": ["This tool's values are printed only as calculated, and are too unsure to count as results.", "Other imaginary ones lie at 6i cm⁻¹.", "The static permittivity is too unsure to count as a result. A polar vibration, at 6i cm⁻¹, is too near zero to tell whether the crystal would distort, since for such a vibration a real frequency under 20 cm⁻¹ can't be told from an imaginary one.", "Its layers, chains or molecules are all but unbound in this functional, so its volume probably depends on where the relaxation stopped."]}}, "run_times": {"this_calculation": ["Our DFT code, B3LYP DFPT Γ-point phonons with their ground state (20 atoms, 6 k-points): 27 min on 32 vCPUs (Intel Xeon).", "Our DFT code, r²SCAN DFPT Γ-point phonons with their ground state, 2 runs (20 atoms): 1.7 min (6 k-points) and 5.2 min (24 k-points) on 16 vCPUs (Intel Xeon).", "Our DFT code, B3LYP single point (20 atoms, 8 k-points): 3.1 min on 16 vCPUs (Intel Xeon).", "Our DFT code, B3LYP DFPT permittivity and Born charges with their ground state, 2 runs (20 atoms): 7.1 min (8 k-points) and 4.2 h (32 k-points) on 32 vCPUs.", "Our DFT code, r²SCAN DFPT permittivity and Born charges with their ground state, 3 runs (20 atoms): from 90 s (8 k-points) to 10 min (24 k-points, 160-point k-mesh for the field's response in a reduced basis) on 16 vCPUs (Intel Xeon), summing to 18 min.", "Together these used 160 vCPU-hours."]}}